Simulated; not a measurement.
{"formula": "BaPt2In2", "space_group": "I4/mmm", "property": "Bader charges", "method": {"name": "r²SCAN, with Bader's analysis of the density", "program": "our DFT code", "known_error": "In our tests on over 100 crystals, our DFT code's and VASP's mean charges of an element differed by 0.01 e in the median, and by about 0.3 e at most, in perchlorates, where our DFT code's match a calculation with all the electrons."}, "notes": ["A Bader charge is not an oxidation state: in a salt it's usually smaller, and in an alloy it also counts how the atoms share the space.", "Our own script averages the atoms' charges, and gives any maximum of the density on a bond between two like atoms of a non-metal or metalloid to those atoms.", "Electrons between the atoms, as in an electride, count as an atom's unless the density has a maximum there.", "The values leave out spin–orbit coupling."], "caution": "The crystal's structure or ground state is in some doubt; see the notes after the results.", "values": {"mean_charges_e": {"Ba": 1.33, "Pt": -1.19, "In": 0.53}, "mean_basin_volumes_Å3": {"Ba": 25.6, "Pt": 27.7, "In": 20.2}}, "structure": {"cell": {"a": 4.56, "c": 11.675}, "sites": [["Ba", "2a", 0, 0, 0], ["Pt", "4e", 0, 0, 0.3841], ["In", "4d", 0, 0.5, 0.25]], "relaxed_in": "r²SCAN", "starting_structure": "a calculated one from the Materials Project"}, "ground_state": {"method": "r²SCAN", "program": "our DFT code", "energy_above_hull_meV_per_atom": 1, "magnetic_order": "none"}, "notes_on_the_results": {"notes": ["The remaining notes are on the crystal's structure and ground state.", "Learned potentials relaxed some other structures of this formula and put them higher, and DFT didn't calculate them, so one may still be lower."]}, "run_times": {"this_property": ["Our DFT code, r²SCAN single point with Bader charges (5 atoms, 864 k-points): 19 s on 4 vCPUs (AMD EPYC)."]}}